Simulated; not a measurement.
{"formula": "Ti3O5", "space_group": "P1", "property": "magnetic ordering temperature, exchange couplings and magnons", "method": {"name": "r²SCAN linear response, with a classical Monte Carlo", "program": "The DFT code and UppASD 6.0.2"}, "notes": ["These values belong to the calculated collinear order, which may well not be the real one, and another order would have others.", "The spins are turned slightly, with all the electrons free to relax, and the energy is mapped on E = −Σ J e·e over pairs of unit vectors, so a positive J favours parallel spins.", "The response leaves out the U with which the crystal was relaxed.", "The model leaves out anisotropy, which can hold a collinear order against a small gain.", "The Curie–Weiss temperature is much rougher than an ordering temperature, and can have the wrong sign where couplings compete.", "A coupling's neighbours are the number of such pairs that an atom of its first site has, on average.", "An element's sites are numbered as they come in the structure.", "The remaining notes are on the crystal's structure and ground state.", "r²SCAN+U can choose the wrong magnetic order, or give one to a crystal that really has none.", "A U can give moments to a compound with one d electron that really has none, as it does the metal SrVO₃, and VO₂, whose ions really pair.", "With a U, an order of the d orbitals can distort a crystal far more than it really does."], "caution": "Some of these results are doubtful; see the notes after them.", "values": {"neel_temperature_K": null, "mean_field_temperature_K": null, "curie_weiss_temperature_K": 95, "model_keeps_the_order": false, "magnon_bandwidth_meV": null, "mean_spins_with_what_they_induce_μB": {"Ti4": 0.94, "Ti1": 0.82, "Ti5": 1.12, "Ti6": 0.91}, "chief_couplings": [{"pair": "Ti4–Ti6", "distance_Å": 3.14, "neighbours": 1, "spins": "parallel", "J_meV": 0.13}, {"pair": "Ti4–Ti6", "distance_Å": 3.17, "neighbours": 1, "spins": "opposed", "J_meV": -7.7}, {"pair": "Ti4–Ti6", "distance_Å": 3.8, "neighbours": 1, "spins": "parallel", "J_meV": 15.0}, {"pair": "Ti1–Ti5", "distance_Å": 3.16, "neighbours": 1, "spins": "opposed", "J_meV": -2.7}, {"pair": "Ti1–Ti5", "distance_Å": 3.18, "neighbours": 1, "spins": "parallel", "J_meV": -0.7}, {"pair": "Ti1–Ti5", "distance_Å": 3.74, "neighbours": 1, "spins": "parallel", "J_meV": 5.7}, {"pair": "Ti4–Ti5", "distance_Å": 3.17, "neighbours": 1, "spins": "parallel", "J_meV": 16.1}, {"pair": "Ti1–Ti6", "distance_Å": 3.19, "neighbours": 1, "spins": "parallel", "J_meV": 9.1}, {"pair": "Ti1–Ti1", "distance_Å": 3.82, "neighbours": 2, "spins": "opposed", "J_meV": -4.4}, {"pair": "Ti4–Ti4", "distance_Å": 3.82, "neighbours": 2, "spins": "opposed", "J_meV": 4.3}]}, "structure": {"cell": {"a": 3.82, "b": 5.309, "c": 9.997, "alpha": 90.74, "beta": 90.08, "gamma": 110.86}, "sites": [["Ti", "1a", 0, 0, 0], ["Ti", "1a", 0.0022, 0.006, 0.3739], ["Ti", "1a", 0.2737, 0.5471, 0.8732], ["Ti", "1a", 0.2776, 0.5465, 0.4974], ["Ti", "1a", 0.3276, 0.659, 0.1865], ["Ti", "1a", 0.9414, 0.8871, 0.6855], ["O", "1a", 0.0745, 0.1655, 0.5519], ["O", "1a", 0.0943, 0.1901, 0.8189], ["O", "1a", 0.1799, 0.3534, 0.3154], ["O", "1a", 0.1875, 0.3722, 0.0502], ["O", "1a", 0.3646, 0.733, 0.6936], ["O", "1a", 0.4377, 0.8744, 0.0079], ["O", "1a", 0.4532, 0.9068, 0.3669], ["O", "1a", 0.825, 0.6502, 0.5013], ["O", "1a", 0.8248, 0.6502, 0.865], ["O", "1a", 0.9045, 0.8129, 0.1926]], "relaxed_in": "r²SCAN+U (U = 1.4 eV on Ti)", "starting_structure": "a calculated one from the Materials Project"}, "ground_state": {"method": "r²SCAN+U", "program": "dft", "energy_above_hull_meV_per_atom": null, "magnetic_order": "antiferromagnetic"}, "notes_on_the_results": {"notes": ["In this calculation it is an insulator, with a gap of 0.11 eV. That is judged on a k-mesh, between whose points so narrow a gap may close. The moments on Ti2 (0.18 μB) and Ti3 (0.25 μB) count as induced, and not as spins. Induced moments are by Hirshfeld's partitioning. Its k-mesh is coarser than usual, since the response on the usual one is too large for what a run is given here, so the couplings are less well converged.", "All of one atom's couplings add up to: Ti4 +28.3, Ti1 +27.3, Ti5 +22.1, Ti6 +41.6 meV. In such a sum each counts as positive where it favours this order. The model fades them out between 7 and 14 Å, and each sum is of the faded ones, though the chief couplings are given whole. Couplings that aren't listed change these sums markedly. In the model, parallel spins lie 3.3 meV per spin above this order, with the structure held.", "Cooled in UppASD, the model ends in a spiral or canted state, 0.60 meV per spin below this order. That gain is 3.9% of the cooled state's energy. In that state the Ti4–Ti6 pairs at 3.80 Å that are parallel in this order have a mean cosine of +0.88, and the Ti4–Ti4 pairs at 3.82 Å that are opposed in this order have a mean cosine of +0.33.", "In a classical Monte Carlo (UppASD) the cooled state orders at 54 K, against 131 K in mean field. Since that state isn't the collinear order that was calculated, neither of its temperatures is given as a value. Couplings from small turns may not hold so far from the calculated order, so they suggest only that turning some spins would lower it.", "The response is on a k-mesh of 160 points, with a smearing of 0.1 eV. The DFT code warned that this smearing is too wide for a gap on that mesh, so the couplings may be far from those at 0 K.", "With the same couplings, quantum spins that all had one S would have mean-field and Curie–Weiss temperatures (S + 1)/S times as large as these classical ones. But the model's moments differ in size, and if the real spins do too, no such factor holds.", "The remaining notes are on the crystal's structure and ground state.", "The energy above the hull isn't given, since it didn't pass our checks.", "The crystal's structure is within 0.1 Å of space group Cm.", "The crystal's relaxation began in space group C2/m with 16 atoms in the primitive cell, and didn't keep that symmetry."]}, "run_times": {"this_property": ["r²SCAN single point (32 atoms, 48 k-points, spin-polarised, light settings): 23 s on 16 vCPUs (AMD EPYC).", "r²SCAN single point with exchange couplings (32 atoms, 160 k-points, spin-polarised): 8.0 min on 60 vCPUs (Intel Xeon).", "UppASD, classical Heisenberg Monte Carlo temperature scan with the model's ground state (8 spins and 942 couplings per cell, supercells of some thousands of spins): 5.0 min on 2 vCPUs (AMD EPYC).", "Together these used 8.2 vCPU-hours."]}}